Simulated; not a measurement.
{"formula": "Li4MnNbW2O12", "space_group": "P1", "property": "orbital make-up of the electronic states", "method": {"name": "r²SCAN+U (U = 1.7 eV on Mn and 3 eV on W), with Löwdin's projections of the states", "program": "our DFT code", "known_error": "In our tests on eleven compounds of Cr to Ni, VASP's U, which acts on other orbitals than our DFT code's, gave the d states 1 to 9 points more of the valence edge, in one made the lowest empty state another band's, and moved the d states' centre up by up to 0.4 eV and the anion's p down by up to 0.6 in the five where those were compared, while another choice of orbitals often changes a share by 10 to 60% of itself."}, "notes": ["Our DFT code projects the states on free atoms' orbitals, made orthogonal by Löwdin's method, and our own script averages over energy, so counts and shares are approximate.", "A shell's centre is the mean energy of the middle 80% of its filled states, over all its element's atoms, and its marks are the means around their 10% and 90% points. Its count includes its share of the bonds, so a formally empty shell has one too.", "What a shell has below the lowest energy that is counted, as in the 2s bands of N, O and F, is left out, so its count can be short.", "Energies are from the valence-band top, and states are counted down to −12 eV. A shell may have gaps between its marks, so its centre is a mean and needn't be a level. Weight in a distant band can pull a mark far out, and the centre too.", "The U lowers the filled states of the shell that it acts on and raises the empty ones, so these figures depend on its size.", "The shares of the highest filled and the lowest empty state are means over any states that are degenerate with them. Those within 0.3 eV can differ, since a flatter band nearby can outweigh that state.", "The rest of the states lies in shells that aren't named, such as most elements' outer s, or in no orbital, as between the atoms. Most metals' empty p shells aren't projected on, so their neighbours' counts and shares take in part of that weight.", "These states are calculated without spin–orbit coupling, which would split W 5d.", "The remaining notes are on the crystal's structure and ground state.", "In our tests on oxides, the gap in r²SCAN with a U missed measured ones by 0.5 eV on average, and was about as often too wide as too narrow.", "r²SCAN+U can choose the wrong magnetic order, or give one to a crystal that really has none."], "caution": "The crystal's structure or ground state is in some doubt; see the notes after the results.", "values": {"filled_shells": {"Mn 3d": {"electrons_per_atom": 4.9, "centre_eV": -3.61, "lower_mark_eV": -5.8, "upper_mark_eV": -0.9}, "Nb 4d": {"electrons_per_atom": 2.5, "centre_eV": -4.83, "lower_mark_eV": -6.5, "upper_mark_eV": -2.5}, "W 5d": {"electrons_per_atom": 3.0, "centre_eV": -5.15, "lower_mark_eV": -6.4, "upper_mark_eV": -2.9}, "O 2p": {"electrons_per_atom": 5.0, "centre_eV": -3.32, "lower_mark_eV": -5.9, "upper_mark_eV": -1.4}}, "shares_within_0.3_eV_of_the_valence_band_top_percent": {"O 2p": 52, "Mn 3d": 36, "W 5d": 6, "Nb 4d": 1, "the rest": 5}, "shares_within_0.3_eV_of_the_conduction_band_bottom_percent": {"Mn 3d": 49, "O 2p": 25, "W 5d": 17, "Nb 4d": 1, "the rest": 8}, "shares_of_the_highest_filled_state_percent": {"O 2p": 51, "Mn 3d": 37, "W 5d": 6, "the rest": 5}, "shares_of_the_lowest_empty_state_percent": {"Mn 3d": 51, "O 2p": 22, "W 5d": 18, "Nb 4d": 1, "the rest": 8}}, "structure": {"cell": {"a": 5.039, "b": 5.364, "c": 7.585, "alpha": 94.9, "beta": 90.83, "gamma": 90}, "sites": [["Li", "1a", 0, 0, 0], ["Li", "1a", 0.0016, 0.0202, 0.4612], ["Li", "1a", 0.5037, 0.4776, -0.0018], ["Li", "1a", 0.512, 0.4661, 0.4726], ["Mn", "1a", 0.5039, 0.0643, 0.1954], ["Nb", "1a", 0.0023, 0.5481, 0.7174], ["W", "1a", 0.015, 0.5703, 0.2133], ["W", "1a", 0.4965, 0.0445, 0.6933], ["O", "1a", 0.1311, 0.5917, 0.4416], ["O", "1a", 0.184, 0.8989, 0.7542], ["O", "1a", 0.2026, 0.2789, 0.1307], ["O", "1a", 0.3021, 0.7675, 0.1294], ["O", "1a", 0.3293, 0.3995, 0.7563], ["O", "1a", 0.3769, 0.1078, 0.465], ["O", "1a", 0.6379, 0.0951, 0.9175], ["O", "1a", 0.6876, 0.7653, 0.6193], ["O", "1a", 0.7048, 0.3843, 0.2434], ["O", "1a", 0.8133, 0.2669, 0.6194], ["O", "1a", 0.8201, 0.88, 0.2412], ["O", "1a", 0.877, 0.5809, 0.9455]], "relaxed_in": "r²SCAN+U (U = 1.7 eV on Mn and 3 eV on W)", "starting_structure": "a calculated one from the Materials Project"}, "ground_state": {"method": "r²SCAN+U", "program": "our DFT code", "energy_above_hull_meV_per_atom": 35, "magnetic_order": "antiferromagnetic"}, "notes_on_the_results": {"notes": ["The remaining notes are on the crystal's structure and ground state.", "The electrons with a U may settle in several states, and this is the lowest that a search found in this cell."]}, "run_times": {"this_property": ["Our DFT code, r²SCAN+U single point with density of states (40 atoms, 108 k-points, 484-point k-mesh for the density of states, spin-polarised): 9.8 min on 16 vCPUs (Intel Xeon)."]}}